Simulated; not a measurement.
{"formula": "CaZn2Ti8O19", "space_group": "P1", "property": "effective masses", "method": {"name": "r²SCAN without spin–orbit coupling or phonons, as the bare bands' conductivity masses, averaged over each edge's carriers at 300 K", "program": "The DFT code and BoltzTraP2 26.3.1"}, "notes": ["A carrier's mass is the harmonic mean over directions.", "The distance to the next band is the least at one k-point, among the states within 0.1 eV of the edge.", "A density-of-states mass gives the effective density of states at 300 K, and can lie under the conductivity mass where a band isn't parabolic.", "Coordinates of k are in the reciprocal axes of the conventional cell.", "The remaining notes are on the crystal's structure and ground state.", "In a wide-gap oxide of Ti, V, Nb, Ta, Mo or W, the gap in r²SCAN is typically 0 to 15% below the measured edge of absorption, by our tests."], "caution": "Some of these results are doubtful; see the notes after them.", "structure": {"cell": {"a": 9.198, "b": 9.218, "c": 9.22, "alpha": 68.43, "beta": 68.47, "gamma": 68.54}, "sites": [["Ca", "1a", 0.0214, 0.0212, 0.0043], ["Ca", "1a", 0.4948, 0.5029, 0.5041], ["Zn", "1a", 0.1279, 0.0126, 0.349], ["Zn", "1a", 0.3078, 0.3087, 0.3108], ["Zn", "1a", 0.688, 0.6895, 0.6941], ["Zn", "1a", 0.9843, 0.6532, 0.8707], ["Ti", "1a", 0.01, 0.3563, 0.1354], ["Ti", "1a", 0.0739, 0.6456, 0.4805], ["Ti", "1a", 0.1495, 0.3123, 0.715], ["Ti", "1a", 0.2712, 0.8506, 0.7001], ["Ti", "1a", 0.2958, 0.7227, 0.1546], ["Ti", "1a", 0.3441, 0.1343, 0.0215], ["Ti", "1a", 0.35, 0.5282, 0.927], ["Ti", "1a", 0.4698, 0.0751, 0.6487], ["Ti", "1a", 0.5141, 0.9208, 0.3674], ["Ti", "1a", 0.6383, 0.4721, 0.0826], ["Ti", "1a", 0.6522, 0.8651, 0.9869], ["Ti", "1a", 0.6971, 0.2791, 0.8544], ["Ti", "1a", 0.717, 0.1509, 0.3103], ["Ti", "1a", 0.8433, 0.711, 0.2836], ["Ti", "1a", 0.8732, 0.9822, 0.6533], ["Ti", "1a", 0.9157, 0.3588, 0.5295], ["O", "1a", 0.053, 0.8638, 0.7607], ["O", "1a", 0.0653, 0.7164, 0.2428], ["O", "1a", 0.0824, 0.5347, 0.6975], ["O", "1a", 0.1338, 0.385, 0.4883], ["O", "1a", 0.1429, 0.5052, 0.0011], ["O", "1a", 0.1525, 0.2361, 0.9424], ["O", "1a", 0.2141, 0.2167, 0.2092], ["O", "1a", 0.2374, 0.9418, 0.1369], ["O", "1a", 0.2407, 0.0655, 0.722], ["O", "1a", 0.2811, 0.7565, 0.936], ["O", "1a", 0.2903, 0.6387, 0.3753], ["O", "1a", 0.3009, 0.9157, 0.4676], ["O", "1a", 0.3593, 0.6264, 0.7114], ["O", "1a", 0.3729, 0.2934, 0.6334], ["O", "1a", 0.3881, 0.4858, 0.14], ["O", "1a", 0.4566, 0.2978, 0.9243], ["O", "1a", 0.4813, 0.0139, 0.8636], ["O", "1a", 0.4825, 0.135, 0.3925], ["O", "1a", 0.5093, 0.9885, 0.1431], ["O", "1a", 0.5129, 0.864, 0.6138], ["O", "1a", 0.5407, 0.7004, 0.0807], ["O", "1a", 0.6094, 0.5124, 0.8677], ["O", "1a", 0.6228, 0.7073, 0.372], ["O", "1a", 0.6273, 0.3724, 0.3], ["O", "1a", 0.6974, 0.0805, 0.5434], ["O", "1a", 0.7004, 0.3711, 0.632], ["O", "1a", 0.7069, 0.2401, 0.0724], ["O", "1a", 0.7553, 0.0598, 0.8478], ["O", "1a", 0.7584, 0.932, 0.2915], ["O", "1a", 0.7721, 0.796, 0.7899], ["O", "1a", 0.8347, 0.7693, 0.0679], ["O", "1a", 0.8544, 0.4768, 0.0198], ["O", "1a", 0.861, 0.6111, 0.5167], ["O", "1a", 0.9174, 0.4585, 0.3034], ["O", "1a", 0.9294, 0.2824, 0.7657], ["O", "1a", 0.9348, 0.1595, 0.2285], ["O", "1a", 0.976, 0.1462, 0.5221], ["O", "1a", 0.9977, 0.8526, 0.5]], "relaxed_in": "r²SCAN", "starting_structure": "a calculated one from the Materials Project"}, "values": {"electron_mass_mₑ": 14, "electron_masses_by_direction_mₑ": {"at 6° from b": 9.8, "at 15° from the normal to the ab plane": 14, "at 4° from the normal to the bc plane": 24}, "electron_density_of_states_mass_mₑ": 9.5, "effective_density_of_conduction_states_at_300_K_per_cm3": 7.3e+20, "conduction_bottom_at": "zone-boundary point k = (0.5, 0, 0.5)", "distance_to_the_next_conduction_band_eV": 0.01, "hole_mass_mₑ": 17, "hole_masses_by_direction_mₑ": {"at 8° from the normal to the ac plane": 11, "at 8° from [101]": 15, "at 2° from [10−1]": 40}, "hole_density_of_states_mass_mₑ": 10, "effective_density_of_valence_states_at_300_K_per_cm3": 8.5e+20, "valence_top_at": "zone-boundary point k = (0.5, 0, 0)", "distance_to_the_next_valence_band_eV": 0.04}, "ground_state": {"method": "r²SCAN", "program": "dft", "energy_above_hull_meV_per_atom": 12, "magnetic_order": "none"}, "notes_on_the_results": {"on_the_method": {"known_error": "We have no test on bands as narrow as its electrons' and holes', whose masses depend strongly on the functional, and whose real carriers often hop as small polarons."}}, "run_times": {"this_property": ["r²SCAN single point with band energies, 5 runs (60 atoms, 3×3×3 k-mesh): from 71 s (bands at 14 k-points) to 7.9 min (bands at 320 k-points) on 16 vCPUs (Intel Xeon), summing to 26 min.", "BoltzTraP2, band interpolation and Boltzmann transport (60 atoms, 23 bands, 302 irreducible k-points): 6 s on 4 vCPUs (AMD EPYC).", "Together these used 7.1 vCPU-hours."]}}